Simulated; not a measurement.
{"formula": "Ga2VO4", "space_group": "Imma", "property": "surface energy and work function", "of": {"face": "(0 0 1)", "terminations": ["2 O, with 2 V at 0.13 Å beneath it as cut", "Ga, with Ga2O4 at 1.13 Å beneath it as cut"]}, "method": {"name": "r²SCAN on a slab", "program": "dft", "known_error": "In our r²SCAN tests on four faces of Fe and Ni, work functions were 0.25 to 1.0 eV too low, and Fe's mean surface energy matched measurement; other magnets' are untested."}, "notes": ["The slab was started in the crystal's magnetic order, and no other was tried at the face.", "The surface stress is rough: in our test on one face of a metal, it went from 0.8 to 1.9 N/m with the mesh and the thickness.", "The moments are sizes, for each element's outermost atoms, however deep those lie. Each is within a sphere whose radius is about 0.4 of its atom's shortest bond, so a change in that bond at the face changes the value by that alone.", "The cut breaks 11.6 Ga–O (1.86 to 1.97 Å) and 5.8 V–O (2.10 Å) bonds per nm², for the two new faces together.", "The slab's two sides differ, so its energy and stress are their means, and any pair of numbers is in the order of the terminations.", "The slab's atoms weren't shaken in DFT, so any distortion that orders the orbitals at the face may have been missed. In our tests with a U on six faces whose ions have a choice of orbitals, shaking lowered two surface energies, by 12 and 23%.", "The slab is bare and stoichiometric. A learned potential (PET-OMat) chose its cut and starting positions, from which r²SCAN relaxed it, with its middle held. A reconstruction may have been missed, and no other thickness was tried.", "The remaining notes are on the crystal's structure and ground state.", "Without a U, r²SCAN can turn an insulating oxide or halide with moments into a metal.", "r²SCAN can give a metal moments that are too large, or that the real one lacks, and can choose the wrong order."], "caution": "Some of these results are doubtful; see the notes after them.", "structure": {"cell": {"a": 5.734, "b": 6.034, "c": 8.425}, "sites": [["Ga", "4a", 0, 0, 0], ["Ga", "4e", 0, 0.25, 0.6347], ["V", "4c", 0.25, 0.25, 0.25], ["O", "8h", 0, -0.0012, 0.2341], ["O", "8i", 0.2356, 0.25, 1.0005]], "relaxed_in": "r²SCAN", "starting_structure": "a calculated one from the Alexandria database", "slab": {"atoms": 56, "thickness_A": 16.8, "surface_cell": {"a": 5.73, "b": 6.03, "gamma": 90.0}}}, "values": {"mean_surface_energy_J_per_m2": 0.96, "work_function_eV": [3.29, 3.59], "mean_tensile_surface_stress_averaged_over_directions_N_per_m": 1.3, "outer_atoms_move_out_from_slab_middle_A": [{"O": -0.16}, {"Ga": 0.22}], "moment_within_spheres_of_topmost_atoms_μB": [{"V": 1.52}, {"V": 2.05}], "their_moment_within_spheres_in_the_crystal_μB": [{"V": 2.08}, {"V": 2.08}]}, "ground_state": {"method": "r²SCAN", "program": "dft", "energy_above_hull_meV_per_atom": 73, "magnetic_order": "antiferromagnetic"}, "notes_on_the_results": {"notes": ["In r²SCAN+U (U = 1 eV on V) the crystal is a metal. Here it's relaxed and cut without the U, which our slabs keep only for closed shells, or for magnets with a clear gap. The slab's d or f electrons may still have settled in other orbitals than the crystal's, which isn't checked directly.", "Another cut of this face gives 1.01 J/m², as the mean of its two sides."]}, "run_times": {"this_property": ["The learned potential PET-OMat, first guess at the structure, which DFT may not use (28 atoms): 8 s on 4 vCPUs (Intel Xeon).", "The learned potential PET-OMat, screening and relaxations of candidate slabs, 4 runs: from 99 s (at most 96 atoms, 1 face) to 3.9 min (at most 155 atoms, 5 faces) on 16 vCPUs (AMD EPYC), summing to 10 min.", "r²SCAN relaxation in a fixed cell, 6 runs (spin-polarised, cell with vacuum): from 89 s (56 atoms, 42 k-points, 5 steps) to 9.7 min (84 atoms, 24 k-points, 7 steps) on 16 vCPUs (AMD EPYC), summing to 33 min.", "r²SCAN single point, 9 runs (spin-polarised): from 46 s (28 atoms, 720 k-points) to 8.7 min (84 atoms, 54 k-points, cell with vacuum) on 16 vCPUs (AMD EPYC), summing to 43 min.", "Together these used 23 vCPU-hours.", "These runs were for 6 cuts of its faces together."]}}